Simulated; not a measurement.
{"formula": "NiGa2MoO6", "space_group": "C2/c", "property": "magnetic ordering temperature, exchange couplings and magnons", "method": {"name": "r²SCAN+U (U = 2.4 eV on Ni and 2.7 eV on Mo) fit to collinear orders' energies, with a classical Monte Carlo", "program": "The DFT code and UppASD 6.0.2", "known_error": "On oxides and fluorides with a U it was mostly too low, and came within a quarter of the measured ordering temperature for 7 of 9 in our first test but only 1 of 11 in a second, where it gave 0.1 to 2 times the measured one, and it was far too high for a ferromagnetic iodide."}, "notes": ["These values belong to the calculated collinear order, which may well not be the real one, and another order would have others.", "The couplings are from the energies of collinear orders, with the relaxed crystal held. 24 runs were made, in cells of up to 40 atoms. The k-meshes have 24 to 48 points. The order's distortion, which is averaged out of the structure, is left out of these runs too. It lowers the calculated order, so the model can understate that order's stability and its ordering temperature.", "The model leaves out anisotropy, which can hold a collinear order against a small gain.", "The Curie–Weiss temperature is much rougher than an ordering temperature, and can have the wrong sign where couplings compete.", "A coupling's neighbours are the number of such pairs that an atom of its first site has, on average.", "With the same couplings, quantum spins S would have mean-field and Curie–Weiss temperatures (S + 1)/S times as large as these classical ones.", "With a U the couplings and magnons may still be too strong. Classical spins order too low, which can hide that in the temperature.", "The remaining notes are on the crystal's structure and ground state.", "The gap in r²SCAN+U may be too narrow, but a U on Mo or W can also open a gap in a crystal that is really a metal.", "r²SCAN+U can choose the wrong magnetic order, or give one to a crystal that really has none."], "caution": "Some of these results are doubtful; see the notes after them.", "structure": {"cell": {"a": 9.694, "b": 8.983, "c": 5.239, "beta": 100.25}, "sites": [["Ni", "4e", 0, 0.0857, 0.25], ["Ga", "8f", 0.1931, 0.4062, 0.3062], ["Mo", "4e", 0, 0.7346, 0.25], ["O", "8f", 0.1101, 0.2534, 0.1059], ["O", "8f", 0.1136, 0.0927, 0.6258], ["O", "8f", 0.1353, 0.4196, 0.6254]], "relaxed_in": "r²SCAN+U (U = 2.4 eV on Ni and 2.7 eV on Mo)", "starting_structure": "a calculated one from the Alexandria database"}, "values": {"neel_temperature_K": null, "mean_field_temperature_K": null, "curie_weiss_temperature_K": -22, "model_keeps_the_order": false, "magnon_bandwidth_meV": null, "mean_spins_with_what_they_induce_μB": {"Ni": 2.0, "Mo": 2.0}, "chief_couplings": [{"pair": "Ni–Ni", "distance_Å": 3.04, "neighbours": 2, "spins": "half opposed", "J_meV": 2.08}, {"pair": "Ni–Ni", "distance_Å": 5.88, "neighbours": 2, "spins": "half opposed", "J_meV": -0.39}, {"pair": "Ni–Mo", "distance_Å": 3.08, "neighbours": 2, "spins": "half opposed", "J_meV": -0.7}, {"pair": "Ni–Mo", "distance_Å": 3.15, "neighbours": 1, "spins": "opposed", "J_meV": -2.49}, {"pair": "Ni–Mo", "distance_Å": 5.03, "neighbours": 2, "spins": "parallel", "J_meV": -0.1}, {"pair": "Ni–Mo", "distance_Å": 5.83, "neighbours": 1, "spins": "opposed", "J_meV": -0.24}, {"pair": "Ni–Mo", "distance_Å": 6.12, "neighbours": 2, "spins": "parallel", "J_meV": 0.12}, {"pair": "Ni–Mo", "distance_Å": 6.57, "neighbours": 2, "spins": "half opposed", "J_meV": -0.16}, {"pair": "Mo–Mo", "distance_Å": 4.96, "neighbours": 2, "spins": "half opposed", "J_meV": -0.48}, {"pair": "Mo–Mo", "distance_Å": 5.09, "neighbours": 2, "spins": "half opposed", "J_meV": -0.55}, {"pair": "Mo–Mo", "distance_Å": 5.24, "neighbours": 2, "spins": "opposed", "J_meV": -1.17}, {"pair": "Mo–Mo", "distance_Å": 5.91, "neighbours": 2, "spins": "half opposed", "J_meV": -0.74}]}, "ground_state": {"method": "r²SCAN+U", "program": "dft", "energy_above_hull_meV_per_atom": 62, "magnetic_order": "antiferromagnetic", "kind_of_order_is_decided_in_this_method": false}, "notes_on_the_results": {"notes": ["They are fitted to E = −Σ J e·e over pairs of unit vectors, so a positive J favours parallel spins. There are 16 couplings, out to 6.6 Å, which take in those of longer bonds. Of the couplings, 4 are too small to tell from none, and taken as none. The fit has no separate term for 3 bonds within that reach, the shortest at 6.61 Å, so their couplings are either missing or taken in by others. The fit misses the energies by 0.13 meV per spin, where those energies span 5.6 meV per spin. So large a misfit could hide weak couplings that matter, so the results are rough. One of the orders lies 0.66 meV per spin below the calculated order.", "All of one atom's couplings add up to: Ni +2.76, Mo +5.11 meV. In such a sum each counts as positive where it favours this order. In the model, parallel spins lie 4.8 meV per spin above this order, with the structure held.", "Cooled in UppASD, the model ends in a spiral or canted state, 0.88 meV per spin below this order. That gain is 30.9% of the cooled state's energy. In that state the Ni–Ni pairs at 3.04 Å that are opposed in this order have a mean cosine of +0.80, and the Ni–Mo pairs at 3.08 Å that are parallel in this order have a mean cosine of −0.70.", "In a classical Monte Carlo (UppASD) the cooled state orders at 7.9 K, against 25 K in mean field. Since that state isn't the collinear order that was calculated, neither of its temperatures is given as a value.", "The remaining notes are on the crystal's structure and ground state.", "The magnetic order is undecided, since the lowest states are too close to rank with confidence.", "In rougher runs, whose k-points may differ, another magnetic order lies only 0.7 meV per Ni or Mo atom above the one that is given, and has a gap in r²SCAN+U that is about 0.3 eV narrower.", "In its magnetic order, a distortion strains the crystal by up to 0.3% and shifts atoms by up to 0.01 Å, which is averaged out in the structure that is given."]}, "run_times": {"this_property": ["r²SCAN+U single point, 19 runs (40 atoms, 24 k-points, spin-polarised): 14 to 36 s each on 16 vCPUs (AMD EPYC), summing to 7.4 min.", "r²SCAN+U single point, 5 runs (20 atoms, 48 k-points, spin-polarised): 39 to 70 s each on 4 vCPUs (AMD EPYC), summing to 4.7 min.", "UppASD, classical Heisenberg Monte Carlo temperature scan with the model's ground state (8 spins and 64 couplings per cell, supercells of some thousands of spins): 22 s on 16 vCPUs (AMD EPYC).", "Together these used 2.4 vCPU-hours."]}}